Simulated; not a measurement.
{"material": "amorphous SiO₂/largely crystalline HfO₂ with an oxide layer of 75% Lu and 25% Ge", "family": "dipole layers between amorphous silica and largely crystalline hafnia", "design": {"dopant": "Ge", "codopant": "Lu", "share": 75}, "added_cations_1e14_per_cm2": {"Ge": 1.81, "Lu": 5.44}, "method": "Learned potentials made this structure. NEP89 quenched the two films, and PET-MAD relaxed them, and then, with every mass set to 25 u, melted the middle of the stack at 5000 K, held it at 3200 K for 4.5 ps, cooled it to 1400 K in 9 ps and then to 100 K, and relaxed it. r²SCAN at 500 eV (PAW, Γ point, dipole correction) then relaxed it for up to 12 steps, towards 0.12 eV/Å. Atoms tagged 0 stayed where the potentials put them, and those tagged 2 moved as one body. The undoped stacks' and crystalline oxides' values were calculated beforehand in the DFT code, with the same PAW files. A threshold shift is the vacuum step of a blank, which is the same stack with a layer of HfO₂, less this stack's.", "check_against_measurements": "This method missed its check: for six elements, differences between mean shifts were 0.32 V off, where 0.25 was allowed and predicting no change gives 0.44. That supports a large change's direction, and not its size. The other quantities are unchecked. No measured shift was compared for Ge. No measured shift was compared for Lu.", "limits": "There is no silicon channel, gate metal or fixed charge, and the layer was put at the interface by hand. The potentials have no explicit long-range electrostatics. PET-MAD's energies favour large dipoles more than r²SCAN's do, so it probably exaggerates differences between layers. The slab's free faces can set its gap. The melt's height is fixed by an assumed volume for each oxide, which the added thickness mostly repeats.", "note": "This is one small glass. Its step scatters from glass to glass by 0.6 to 1.2 V, depending on the layer, so only the mean of many is a prediction. A state's shares are as the DFT code divides it among the atoms, and another division would give other shares.", "zero_of_the_shifts": "The blank only adds HfO₂ to HfO₂, which should shift nothing, yet its vacuum step lies 0.26 ± 0.05 V from that of the stack with no layer, for an unknown cause. So the zero of these shifts is unsure by about that much, and those from the blank were mostly more negative than the measured ones. This layer's mean shift is negative from the blank and positive from the stack with no layer, so the calculation doesn't show which way it moves a threshold.", "threshold_shift_of_all_cells_V": {"mean": -0.256, "standard_error": 0.082, "cells": 127, "mean_from_the_stack_with_no_layer": 0.015}, "r2SCAN": {"vacuum_step_hafnia_less_silica_eV": -0.824, "slab_gap_eV": 3.976, "highest_filled_state_shares": {"O": 0.95, "Si": 0.0, "Hf": 0.05, "Lu": 0.0, "Ge": 0.0}, "lowest_empty_state_shares": {"O": 0.54, "Si": 0.01, "Hf": 0.27, "Lu": 0.03, "Ge": 0.15}, "threshold_shift_V": -0.836, "largest_force_left_eV_per_angstrom": 0.106, "dopants": {"Ge": {"effective_coordination_number": 4.44, "oxygen_bond_angstrom": 1.802, "share_of_its_oxygens_on_Si": 0.22, "share_of_its_oxygens_on_Hf": 0.78}, "Lu": {"effective_coordination_number": 5.04, "oxygen_bond_angstrom": 2.199, "share_of_its_oxygens_on_Si": 0.41, "share_of_its_oxygens_on_Hf": 0.68}}, "Si_O_Si_bridges": 43, "oxygens_on_one_Si": 10, "O_O_bonds": 0}, "structure_from_the_learned_potentials": {"cell_angstrom": [10.5, 10.5, 29.0], "elements": "O O O O O O Si O O O O Si O Si O O O O O O Si Si O O O Si O O Si Si O O Si O O O Si Si O O O Si O Si O Si O O O O O Si Si Si O O Si Si O Si O Si O Si O O O Si O O O Si O Hf Hf O O Hf O Hf Hf O O Hf O O Hf O O O O O Hf Hf Hf O O O O O O Hf O Hf O O O Hf O Hf O Hf Hf Hf O O Hf O O O O O O Hf O O O O O O O O Hf O O O Hf Hf O O Hf Hf O O O O Lu O O Lu O Lu Lu Lu O O O O O Ge O Ge O Lu O", "tags": "011100101001001010101011100101000010110010110100011001110010010011011101122211221122222221111111222122221222111221111121211112221121122121222111111111111111111111111", "positions_angstrom": [[5.513, 0.102, 5.541], [9.779, 0.724, 9.923], [3.154, 8.648, 13.599], [6.468, 6.71, 10.056], [1.048, 9.253, 6.304], [4.401, 6.578, 8.429], [4.321, 3.499, 9.665], [0.268, 1.223, 5.499], [3.651, 0.918, 12.66], [9.171, 1.807, 7.486], [7.974, 6.078, 5.371], [5.001, 0.54, 13.565], [6.774, 4.021, 6.35], [9.333, 6.546, 8.113], [8.234, 0.413, 12.01], [2.059, 8.61, 8.618], [7.733, 8.45, 11.376], [5.366, 3.629, 8.431], [9.128, 6.682, 9.74], [2.837, 3.448, 8.991], [5.298, 7.557, 9.329], [8.251, 4.642, 6.15], [4.159, 4.588, 10.91], [8.131, 5.867, 12.068], [2.681, 3.892, 13.21], [6.03, 10.327, 8.555], [4.247, 4.987, 6.387], [6.443, 10.484, 10.111], [10.263, 1.562, 8.638], [2.756, 8.872, 10.055], [8.074, 7.434, 7.558], [4.642, 2.486, 6.132], [9.298, 1.867, 5.866], [9.106, 3.44, 5.428], [0.351, 0.56, 12.471], [2.879, 0.58, 6.04], [7.07, 9.932, 11.53], [2.138, 7.726, 12.717], [4.71, 0.629, 8.014], [7.489, 8.835, 5.444], [9.632, 2.664, 11.779], [4.408, 0.924, 6.424], [1.83, 8.271, 11.221], [3.313, 1.252, 11.112], [7.22, 0.104, 7.501], [2.862, 4.838, 11.894], [5.75, 8.758, 8.318], [9.016, 5.047, 7.539], [2.831, 7.26, 6.484], [1.976, 2.217, 11.094], [2.944, 10.457, 10.26], [1.318, 0.357, 6.42], [1.547, 7.996, 7.21], [1.554, 3.372, 9.978], [2.888, 6.285, 12.617], [1.518, 4.686, 10.946], [7.268, 7.373, 6.125], [4.265, 6.544, 6.807], [7.814, 2.706, 18.252], [5.257, 3.793, 6.819], [1.049, 0.831, 7.957], [8.586, 5.299, 13.568], [5.643, 7.14, 6.165], [7.098, 10.354, 5.889], [4.536, 2.087, 10.451], [4.226, 8.218, 10.347], [0.276, 7.023, 7.493], [9.627, 1.089, 11.53], [8.564, 6.583, 14.581], [0.249, 3.043, 9.141], [8.124, 0.929, 5.227], [7.907, 6.909, 10.837], [2.653, 0.755, 17.902], [0.404, 1.946, 23.342], [0.405, 7.2, 23.34], [5.657, 3.099, 23.764], [9.325, 2.091, 20.088], [5.946, 3.615, 18.406], [9.159, 8.35, 23.765], [9.156, 9.786, 22.236], [4.019, 1.189, 19.616], [9.14, 7.236, 19.918], [2.15, 8.348, 23.766], [7.404, 7.202, 23.345], [7.404, 0.696, 21.756], [3.904, 0.696, 21.753], [2.155, 4.535, 22.243], [5.655, 8.35, 23.773], [9.155, 5.908, 23.714], [3.908, 8.497, 17.726], [7.747, 10.284, 18.034], [2.082, 9.961, 20.039], [9.888, 0.908, 16.232], [3.846, 8.168, 15.547], [7.509, 1.004, 19.696], [0.05, 4.653, 18.14], [7.408, 3.422, 21.949], [3.905, 5.948, 21.758], [0.408, 5.939, 21.761], [9.013, 4.733, 20.029], [0.406, 3.413, 21.951], [3.904, 7.198, 23.345], [5.652, 0.658, 23.71], [2.154, 9.783, 22.235], [5.621, 10.108, 20.025], [0.405, 8.663, 21.942], [2.158, 5.906, 23.715], [5.656, 4.539, 22.239], [5.173, 0.773, 17.819], [5.803, 9.362, 17.969], [6.935, 7.878, 18.776], [5.654, 9.787, 22.241], [9.159, 4.537, 22.242], [7.363, 6.147, 19.651], [7.045, 5.296, 17.79], [9.18, 10.073, 20.167], [1.937, 3.489, 18.389], [5.845, 4.844, 20.024], [2.153, 3.095, 23.771], [0.725, 7.946, 13.465], [3.905, 3.421, 21.954], [1.983, 4.894, 19.861], [2.046, 2.156, 19.946], [2.067, 9.238, 18.03], [4.825, 6.358, 15.375], [9.154, 0.656, 23.709], [3.906, 8.67, 21.956], [0.404, 0.689, 21.757], [9.998, 9.699, 15.275], [0.812, 1.56, 15.038], [7.404, 5.949, 21.761], [5.923, 8.578, 16.113], [9.078, 8.702, 18.53], [9.155, 3.098, 23.768], [5.653, 5.908, 23.713], [3.983, 3.031, 18.474], [7.405, 1.952, 23.338], [0.333, 6.08, 19.629], [7.404, 8.67, 21.954], [2.154, 0.653, 23.707], [3.904, 1.948, 23.339], [0.489, 0.854, 19.682], [2.005, 9.215, 16.024], [8.914, 7.576, 16.928], [2.15, 6.711, 15.596], [0.054, 10.162, 17.949], [0.613, 2.886, 13.224], [5.86, 1.903, 13.857], [4.332, 0.078, 14.978], [3.192, 5.054, 15.062], [0.808, 7.674, 18.526], [3.896, 1.719, 16.414], [7.011, 6.714, 16.093], [10.479, 7.489, 15.428], [7.36, 4.336, 14.221], [2.592, 3.577, 16.44], [5.712, 3.149, 16.253], [10.03, 4.614, 13.714], [5.861, 2.187, 19.926], [6.914, 2.797, 14.971], [5.899, 10.001, 12.68], [9.37, 3.382, 18.809], [0.139, 2.231, 17.96], [1.284, 10.086, 14.088], [8.323, 1.897, 15.476]]}, "structure_after_r2SCAN": {"cell_angstrom": [10.5, 10.5, 29.0], "elements": "O O O O O O Si O O O O Si O Si O O O O O O Si Si O O O Si O O Si Si O O Si O O O Si Si O O O Si O Si O Si O O O O O Si Si Si O O Si Si O Si O Si O Si O O O Si O O O Si O Hf Hf O O Hf O Hf Hf O O Hf O O Hf O O O O O Hf Hf Hf O O O O O O Hf O Hf O O O Hf O Hf O Hf Hf Hf O O Hf O O O O O O Hf O O O O O O O O Hf O O O Hf Hf O O Hf Hf O O O O Lu O O Lu O Lu Lu Lu O O O O O Ge O Ge O Lu O", "tags": "011100101001001010101011100101000010110010110100011001110010010011011101122211221122222221111111222122221222111221111121211112221121122121222111111111111111111111111", "positions_angstrom": [[5.513, 0.102, 5.541], [9.725, 0.736, 9.897], [3.16, 8.737, 13.474], [6.481, 6.738, 10.035], [1.048, 9.253, 6.304], [4.401, 6.578, 8.429], [4.32, 3.533, 9.654], [0.268, 1.223, 5.499], [3.582, 0.961, 12.609], [9.171, 1.807, 7.486], [7.974, 6.078, 5.371], [4.963, 0.635, 13.482], [6.774, 4.021, 6.35], [9.333, 6.546, 8.113], [8.19, 0.493, 12.0], [2.059, 8.61, 8.618], [7.717, 8.516, 11.339], [5.366, 3.629, 8.431], [9.15, 6.747, 9.721], [2.837, 3.448, 8.991], [5.292, 7.565, 9.327], [8.251, 4.642, 6.15], [4.164, 4.685, 10.839], [8.176, 5.946, 11.997], [2.722, 3.927, 13.094], [6.03, 10.327, 8.555], [4.247, 4.987, 6.387], [6.421, 10.53, 10.1], [10.263, 1.562, 8.638], [2.761, 8.894, 10.036], [8.074, 7.434, 7.558], [4.642, 2.486, 6.132], [9.298, 1.867, 5.866], [9.106, 3.44, 5.428], [0.322, 0.63, 12.373], [2.879, 0.58, 6.04], [7.05, 9.992, 11.516], [2.112, 7.796, 12.668], [4.71, 0.629, 8.014], [7.489, 8.835, 5.444], [9.594, 2.733, 11.703], [4.408, 0.924, 6.424], [1.8, 8.288, 11.162], [3.276, 1.291, 11.058], [7.22, 0.104, 7.501], [2.859, 4.904, 11.808], [5.75, 8.758, 8.318], [9.016, 5.047, 7.539], [2.831, 7.26, 6.484], [1.934, 2.242, 11.039], [2.95, 10.481, 10.215], [1.318, 0.357, 6.42], [1.547, 7.996, 7.21], [1.532, 3.401, 9.933], [2.841, 6.331, 12.584], [1.509, 4.735, 10.876], [7.268, 7.373, 6.125], [4.265, 6.544, 6.807], [7.736, 3.054, 17.999], [5.257, 3.793, 6.819], [1.049, 0.831, 7.957], [8.641, 5.409, 13.483], [5.643, 7.14, 6.165], [7.098, 10.354, 5.889], [4.52, 2.139, 10.464], [4.222, 8.231, 10.343], [0.276, 7.023, 7.493], [9.575, 1.155, 11.487], [8.659, 6.704, 14.469], [0.239, 3.059, 9.096], [8.124, 0.929, 5.227], [7.918, 6.984, 10.794], [2.618, 1.02, 17.669], [0.345, 2.295, 23.083], [0.346, 7.55, 23.081], [5.598, 3.448, 23.504], [9.266, 2.436, 19.835], [5.867, 3.957, 18.177], [9.1, 8.7, 23.506], [9.097, 10.135, 21.977], [3.983, 1.53, 19.379], [9.104, 7.554, 19.706], [2.091, 8.698, 23.507], [7.345, 7.552, 23.086], [7.345, 1.046, 21.496], [3.845, 1.046, 21.494], [2.096, 4.884, 21.984], [5.596, 8.7, 23.513], [9.096, 6.258, 23.454], [3.898, 8.792, 17.567], [7.726, 10.622, 17.767], [2.003, 10.272, 19.815], [9.837, 1.094, 16.037], [3.85, 8.359, 15.443], [7.448, 1.349, 19.436], [-0.023, 4.966, 17.851], [7.349, 3.772, 21.689], [3.846, 6.297, 21.499], [0.349, 6.289, 21.501], [8.96, 5.057, 19.758], [0.347, 3.763, 21.692], [3.845, 7.548, 23.085], [5.593, 1.008, 23.451], [2.095, 10.133, 21.976], [5.572, 10.463, 19.776], [0.346, 9.013, 21.683], [2.099, 6.256, 23.455], [5.597, 4.889, 21.98], [5.15, 1.104, 17.585], [5.786, 9.69, 17.735], [6.888, 8.26, 18.65], [5.595, 10.136, 21.982], [9.1, 4.886, 21.983], [7.313, 6.486, 19.413], [6.972, 5.631, 17.564], [9.112, 10.417, 19.916], [1.876, 3.794, 18.136], [5.786, 5.189, 19.784], [2.094, 3.445, 23.512], [0.716, 8.044, 13.417], [3.846, 3.771, 21.695], [1.913, 5.22, 19.593], [1.987, 2.473, 19.681], [2.046, 9.516, 17.851], [4.849, 6.568, 15.222], [9.095, 1.005, 23.45], [3.847, 9.02, 21.696], [0.345, 1.039, 21.498], [9.985, 9.882, 15.12], [0.834, 1.705, 14.903], [7.345, 6.298, 21.502], [5.908, 8.817, 15.927], [9.021, 9.014, 18.325], [9.096, 3.448, 23.509], [5.594, 6.258, 23.454], [3.915, 3.361, 18.23], [7.346, 2.302, 23.079], [0.263, 6.378, 19.364], [7.345, 9.02, 21.695], [2.094, 1.003, 23.448], [3.845, 2.298, 23.08], [0.429, 1.178, 19.438], [1.968, 9.357, 15.866], [8.82, 7.848, 16.766], [2.186, 6.87, 15.517], [0.032, 10.443, 17.74], [0.626, 2.986, 13.111], [5.787, 2.026, 13.727], [4.271, 0.197, 14.886], [3.234, 5.26, 14.864], [0.746, 7.945, 18.229], [3.823, 1.969, 16.175], [7.002, 6.955, 15.845], [10.518, 7.686, 15.414], [7.356, 4.496, 14.062], [2.519, 3.797, 16.19], [5.633, 3.427, 16.015], [10.065, 4.697, 13.635], [5.806, 2.534, 19.686], [6.859, 2.976, 14.797], [5.863, 10.066, 12.647], [9.308, 3.701, 18.534], [0.071, 2.525, 17.71], [1.317, 10.227, 13.964], [8.27, 2.077, 15.269]]}, "run_times": ["melt and quench of 2 cells with the learned potential PET-MAD, 64 runs (165 atoms): 2,014 to 6,081 s each on 4 vCPUs (AMD EPYC, Intel Xeon).", "r²SCAN relaxation, 128 runs (165 atoms): 111 to 1,196 s each on 16 vCPUs (AMD EPYC, Intel Xeon).", "HSE06 single point, 4 runs (165 atoms): 721 to 975 s each on 16 vCPUs (AMD EPYC, Intel Xeon)."]}